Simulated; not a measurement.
{"formula": "NaBrO3", "space_group": "P2_13", "property": "the elastic constants, and the bulk, shear and Young's moduli", "method": {"name": "small strains, starting from the crystal as relaxed in LAK", "program": "VASP 6.6.1", "run_in": "LAK", "as_run": ["VASP strained the relaxed crystal, in LAK."], "in_general": "The cell is strained slightly along each independent direction, its atoms are relaxed, and the elastic constants are read from the stresses, in the ground state's own method and magnetic order. The moduli are Hill's means for a dense polycrystal at 0 K. They say how a perfect crystal gives at first, and nothing of when it yields or breaks. Our DFT code, VASP or ABINIT gives the forces and stresses, and our own scripts fit the constants to them. Outside our DFT code they also relax the atoms, and they correct VASP's stress for its cutoff."}, "notes": ["VASP strained the relaxed crystal, in LAK."], "values": {"bulk_modulus_in_GPa": 39, "shear_modulus_in_GPa": 21, "Young's_modulus_in_GPa": 53}, "structure": {"cell": {"a": 6.629}, "sites": [["Na", "4a", 0.077, 0.077, 0.077], ["Br", "4a", 0.4042, 0.4042, 0.4042], ["O", "12b", 0.0051, 0.2153, 0.3987]], "relaxed_in": "LAK", "starting_structure": "a measured one from the Crystallography Open Database"}, "notes_on_the_results": {"notes": ["Elastic constants in GPa (atoms relaxed under strains of about 1%): C₁₁ = 72.8, C₁₂ = 22.4, C₄₄ = 18.1.", "A polycrystal, by Hill's mean: bulk modulus 39.2 GPa, shear modulus 20.6 GPa, Young's modulus 52.7 GPa, Poisson's ratio 0.28."]}, "run_times": {"this_calculation": ["The learned potential PET-OMat, finite-difference Hessian to precondition DFT's relaxation, 3 runs (20 atoms): 11 to 14 s each on 4 vCPUs (AMD EPYC), summing to 38 s.", "VASP, LAK relaxation in a fixed cell for the elastic constants, 3 runs (20 atoms, 54 k-points): from 3.2 min (2 steps) to 39 min (12 steps) on 16 vCPUs (AMD EPYC), summing to 62 min.", "Together these used 17 vCPU-hours."]}}